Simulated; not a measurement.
{"formula": "NaTlPb2I6", "space_group": "R3", "property": "electric field gradients and quadrupole couplings", "method": {"name": "r²SCAN+rVV10", "program": "dft", "known_error": "In our tests on 74 crystals, 83 quadrupole couplings of various elements lay typically 10% from the measured ones, and within 25% four times in five, though small ones can be far off."}, "notes": ["The gradients are for atoms at rest. Vzz is the tensor's principal value of largest size. A coupling is the size of eQVzz/h, for the isotope's tabulated quadrupole moment Q (Stone, IAEA, INDC(NDS)-0833, 2021). A site's number counts its element's sites in the structure's order.", "Spin–orbit coupling is left out, which can move the gradients at and beside Tl, Pb and I. In our tests it moved some heavy elements' by next to nothing, and Bi's in Bi₂Se₃ by over half.", "We haven't compared a gradient at Tl, Pb1 and Pb2 with measurement, so the known error doesn't cover it.", "The remaining notes are on the crystal's structure and ground state.", "Without spin–orbit coupling, the gap in r²SCAN+rVV10 of a halide of Tl or Pb is typically about 10% too narrow.", "With spin–orbit coupling a gap in r²SCAN+rVV10 is usually too narrow, so it needn't be nearer the real one than the gap without."], "structure": {"cell": {"a": 8.169, "c": 22.181}, "sites": [["Na", "3a", 0, 0, 0], ["Tl", "3a", 0, 0, 0.4924], ["Pb", "3a", 0, 0, 0.1896], ["Pb", "3a", 0, 0, 0.683], ["I", "9b", 0.0106, 0.3407, 0.264], ["I", "9b", 0.0497, 0.7013, 0.7608]], "relaxed_in": "r²SCAN+rVV10", "starting_structure": "a calculated one from the Alexandria database"}, "values": {"sites": {"Na": {"Vzz_1e21_V_per_m2": 0.06, "asymmetry": 0.0, "isotope": "23Na", "quadrupole_coupling_size_MHz": 0.152, "highest_NQR_line_MHz": 0.076}, "Tl": {"Vzz_1e21_V_per_m2": 3.06, "asymmetry": 0.0}, "Pb1": {"Vzz_1e21_V_per_m2": 0.5, "asymmetry": 0.0}, "Pb2": {"Vzz_1e21_V_per_m2": 0.51, "asymmetry": 0.0}, "I1": {"Vzz_1e21_V_per_m2": 23.0, "asymmetry": 0.65, "Vzz_axis": "at 70° to its shortest bond (to Na)", "isotope": "127I", "quadrupole_coupling_size_MHz": 383, "highest_NQR_line_MHz": 108}, "I2": {"Vzz_1e21_V_per_m2": 27.3, "asymmetry": 0.43, "Vzz_axis": "at 14° to its shortest bond (to Pb)", "isotope": "127I", "quadrupole_coupling_size_MHz": 453, "highest_NQR_line_MHz": 132}}}, "ground_state": {"method": "r²SCAN+rVV10", "program": "dft", "energy_above_hull_meV_per_atom": 47, "magnetic_order": "none"}, "notes_on_the_results": {"notes": ["By Löwdin's projections, I1's p orbital along the axis of Vzz holds 1.66 electrons, and the two across it 1.85 each on average; I2's p orbital along the axis of Vzz holds 1.63 electrons, and the two across it 1.86 each on average. These counts move charge from anions to cations, so they compare only between sites with like neighbours, and to about 0.03 electron. In our tests such counts followed large changes of a gradient, but not always those of about 10%."]}, "run_times": {"this_property": ["r²SCAN+rVV10 single point with electric field gradients (10 atoms, 98 k-points): 46 s on 4 vCPUs (Intel Xeon).", "r²SCAN+rVV10 single point (10 atoms, 98 k-points): 65 s on 4 vCPUs (Intel Xeon).", "Together these used 7.4 vCPU-minutes."]}}